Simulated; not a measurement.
{"formula": "Ni6Cu5Sb", "space_group": "P2/m", "property": "electric field gradients and quadrupole couplings", "method": {"name": "r²SCAN", "program": "our DFT code", "known_error": "In our tests on 74 crystals, 83 quadrupole couplings of various elements lay typically 10% from the measured ones, and within 25% four times in five, though small ones can be far off."}, "notes": ["The gradients are for atoms at rest. Vzz is the tensor's principal value of largest size. A coupling is the size of eQVzz/h, for the isotope's tabulated quadrupole moment Q (Stone, IAEA, INDC(NDS)-0833, 2021). A site's number counts its element's sites in the structure's order.", "Spin–orbit coupling is left out, which can move the gradients at and beside Sb. In our tests it moved some heavy elements' by next to nothing, and Bi's in Bi₂Se₃ by over half."], "caution": "Some of these results are doubtful; see the notes after them.", "values": {"sites": {"Ni1": {"Vzz_1e21_V_per_m2": 2.96, "asymmetry": 0.83, "isotope": "61Ni", "quadrupole_coupling_size_MHz": 11.6, "highest_NQR_line_MHz": 6.44}, "Ni2": {"Vzz_1e21_V_per_m2": 2.66, "asymmetry": 0.28, "isotope": "61Ni", "quadrupole_coupling_size_MHz": 10.4, "highest_NQR_line_MHz": 5.28}, "Cu1": {"Vzz_1e21_V_per_m2": 3.5, "asymmetry": 0.31, "Vzz_axis": "along b (towards a neighbouring Sb)", "isotope": "63Cu", "quadrupole_coupling_size_MHz": 18.6, "highest_NQR_line_MHz": 9.45}, "Cu2": {"Vzz_1e21_V_per_m2": 0.05, "asymmetry": 0.09, "Vzz_axis": "at 48° to its shortest bond (to Ni)", "isotope": "63Cu", "quadrupole_coupling_size_MHz": 0.252, "highest_NQR_line_MHz": 0.126}, "Cu3": {"Vzz_1e21_V_per_m2": 1.24, "asymmetry": 0.49, "Vzz_axis": "along its bonds to Cu and Sb", "isotope": "63Cu", "quadrupole_coupling_size_MHz": 6.57, "highest_NQR_line_MHz": 3.42}, "Sb": {"Vzz_1e21_V_per_m2": -5.37, "asymmetry": 0.15, "isotope": "121Sb", "quadrupole_coupling_size_MHz": 70.5, "highest_NQR_line_MHz": 21.0}}}, "structure": {"cell": {"a": 4.254, "b": 5.266, "c": 6.226, "beta": 95.69}, "sites": [["Ni", "2i", 0, 0.2414, 0], ["Ni", "4o", 0.3404, 0.2442, 0.662], ["Cu", "1d", 0.5, 0, 0], ["Cu", "2m", 0.1584, 0, 0.3347], ["Cu", "2n", 0.1562, 0.5, 0.3432], ["Sb", "1e", 0.5, 0.5, 0]], "relaxed_in": "r²SCAN", "starting_structure": "a calculated one from the Alexandria database"}, "ground_state": {"method": "r²SCAN", "program": "our DFT code", "energy_above_hull_meV_per_atom": 61, "magnetic_order": "none"}, "notes_on_the_results": {"notes": ["At Cu2, a coarser mesh of k-points changes the gradient by 72%.", "By Löwdin's projections, Cu1's d orbitals hold 9.75 electrons, and dxy + dx²−y² − (dxz + dyz)/2 − dz² is +0.03, with z along the axis of Vzz; Cu2's d orbitals hold 9.75 electrons, and dxy + dx²−y² − (dxz + dyz)/2 − dz² is +0.02, with z along the axis of Vzz; Cu3's d orbitals hold 9.76 electrons, and dxy + dx²−y² − (dxz + dyz)/2 − dz² is +0.01, with z along the axis of Vzz. These counts move charge from anions to cations, so they compare only between sites with like neighbours, and to about 0.03 electron. A positive imbalance makes Vzz more positive, but uneven p orbitals, which aren't counted, often outweigh it.", "The gradient at Ni1 and Ni2 is less sure than the known error says. In our repeats of gradients over 0.3 × 10²¹ V/m² that passed our other checks, our DFT code's and VASP's sizes differed by over a quarter at 17 of 48 sites of Ni and 12 of 44 of Ir, against 4% of all others.", "At Ni1, Ni2 and Sb, a coarser mesh of k-points may change the gradient by up to a quarter, or by 0.04 × 10²¹ V/m² where it is small.", "Where the asymmetry is near 1, Vzz's sign and axis say little."]}, "run_times": {"this_property": ["Our DFT code, r²SCAN single point with electric field gradients, 2 runs (12 atoms): 34 s (1,320 k-points) and 39 s (648 k-points) on 16 vCPUs.", "Our DFT code, r²SCAN single point (12 atoms, 648 k-points): 28 s on 16 vCPUs (AMD EPYC).", "Together these used 27 vCPU-minutes."]}}